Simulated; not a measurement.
{"formula": "Ru2MnSi", "space_group": "Fm-3m", "property": "relaxed structure and ground state", "method": {"name": "revPBE+D3", "program": "dft", "in_general": "The crystal is relaxed with density functional theory in a plane-wave PAW code, using revPBE+D3, with spin. That is revPBE, a GGA functional, with the D3(BJ) correction for dispersion forces. DFT starts from a learned potential's guess (PET-MAD or PET-OMat) where that lies near the starting structure, and from the starting structure too where the guess goes far. A few collinear magnetic orders are tried wherever a moment survives, and the relaxation keeps the starting symmetry unless such an order lowers it. All this is at 0 K, for perfectly ordered crystals, without zero-point energy, spin–orbit coupling or a Hubbard U."}, "values": {"volume_Å3_per_atom": 12.4, "density_g_per_cm3": 9.55, "formation_energy_eV_per_atom": -0.555, "band_gap_eV": 0.0, "magnetic_order": "antiferromagnetic", "net_spin_moment_μB_per_formula_unit": 0.0, "largest_atomic_spin_moment_μB": 2.89}, "structure": {"cell": {"a": 5.832}, "sites": [["Ru", "8c", 0.25, 0.25, 0.25], ["Mn", "4a", 0, 0, 0], ["Si", "4b", 0.5, 0.5, 0.5]], "relaxed_in": "revPBE+D3", "starting_structure": "a calculated one from the Materials Cloud three-dimensional crystals database, as copied in the data set Massive Atomic Diversity", "before_relaxation": {"space_group": "Fm-3m", "cell": {"a": 5.844}, "sites": [["Ru", "8c", 0.25, 0.25, 0.25], ["Mn", "4a", 0, 0, 0], ["Si", "4b", 0.5, 0.5, 0.5]]}}, "notes_on_the_results": {"notes": ["Relaxed Ru₂MnSi: space group Fm-3m, 4 atoms in the primitive cell, 12.40 Å³ per atom, 9.55 g/cm³", "Neighbours: Ru has 4 Si at 2.53 Å, 4 Mn at 2.53 Å and 6 Ru at 2.92 Å. Mn has 8 Ru at 2.53 Å and 6 Si at 2.92 Å. Si has 8 Ru at 2.53 Å and 6 Mn at 2.92 Å.", "Formation energy: −0.555 eV per atom, from hcp Ru (space group P6_3/mmc), antiferromagnetic γ-Mn (space group I4/mmm, not its usual form) and Si (space group Fd-3m).", "Magnetism: antiferromagnetic, with no net moment. Spins are opposed in half of the Mn–Mn pairs at 4.12 Å and in all at 5.83 Å. The spins form alternating (111) layers, 3.4 Å apart. The moments within atomic spheres, whose radii are about 0.4 of each atom's shortest bond and so grow with it, are Ru ±0.09, Mn ±2.89 μB.", "This is the lowest state found from five collinear starts. On the structure relaxed from parallel spins, rougher runs with fewer k-points give the states these energies in meV per Mn, by the share of Mn–Mn pairs that are opposed: this order (half at 4.12 Å and all at 5.83 Å), −36; parallel, 0; 2/3 at 4.12 Å and none at 5.83 Å, +56; 2/3 at 4.12 Å and 1/3 at 5.83 Å, +71. With each relaxed and with the full k-points, this state lies 38 meV per Mn below parallel spins. The list leaves out the state without moments, which lies at +1049.", "Band gap (revPBE+D3): none, so it is a metal. The density of states at the Fermi level, averaged over about 0.1 eV, is 0.58 per eV per atom."]}, "run_times": {"this_calculation": ["revPBE+D3 single point, 9 runs: from 3 s (4 atoms, 6×6×6 k-mesh, spin-polarised) to 10 s (8 atoms, 864 k-points, spin-polarised) on 4 vCPUs (AMD EPYC), summing to 50 s.", "revPBE+D3 relaxation, 2 runs (4 atoms, spin-polarised, 4 steps): 4 s (9×9×9 k-mesh) and 9 s (16×16×16 k-mesh) on 4 vCPUs (AMD EPYC).", "revPBE+D3 relaxation (8 atoms, 500 k-points, spin-polarised, 4 steps): 6 s on 16 vCPUs (AMD EPYC).", "revPBE+D3 single point with band energies (8 atoms, 864 k-points, bands at 213 k-points, spin-polarised): 15 s on 16 vCPUs (AMD EPYC).", "s-dftd3, D3 dispersion energies at several volumes (4 atoms): 1 s on 4 vCPUs (AMD EPYC).", "Together these used 9.9 vCPU-minutes."]}}